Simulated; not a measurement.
{"formula": "Ca2Rh3Bi", "space_group": "R-3m", "property": "optical response and colour of a metal", "method": {"name": "r²SCAN", "program": "dft", "known_error": "In our tests on 21 metals, its reflectance near 633 nm missed the measured one by 4 percentage points in the median, but by 19 to 28 in copper, TiN and AuAl₂, and in an earlier test by 38 in VN."}, "notes": ["The spectrum is that of independent particles, without local fields or spin–orbit coupling. The free electrons' damping isn't calculated, but taken as 0.1 eV. The transitions between bands are smeared by 0.1 eV, and their lifetimes, which would smooth peaks and dips, are left out.", "A reflectance is a flat surface's at normal incidence, and the colour is that of its mirror reflection in daylight. They and ε are means over polarisations. The film is free-standing and has that mean ε, and the sunlight is AM1.5G. The sphere is far smaller than the wavelength, and a value for a range is a mean over photon energy.", "The lowest plasmon is taken as the first energy at which ε₁ rises through zero with an ε₂ under 2, or under 5 if that zero is sharp. The strongest peak of energy loss can lie far higher. Over 8 eV ε₁ often grazes zero, so the plasmon can be many eV wide, and another zero could have counted. Its energy hasn't been tested against measurement."], "values": {"unscreened_plasma_energy_of_free_electrons_eV": 3.56, "least_unscreened_plasma_energy_over_polarisations_eV": 3.12, "polarisation_of_plasmon_and_onset": "along c", "lowest_plasmon_eV": 9.24, "interband_onset_eV": null, "reflectance_percent": {"450 nm": 48, "550 nm": 58, "633 nm": 66, "650 nm": 67}, "permittivity_at_633_nm": {"ε1": -10, "ε2": 14}, "interband_ε2": {"0.5 eV": 104, "0.75 eV": 43, "1 eV": 43, "1.25 eV": 32, "1.5 eV": 28, "2 eV": 13, "3 eV": 8.3, "5 eV": 6.8}, "plasmonic_quality_−ε1/ε2_at_633_nm": 0.7, "colour_CIELAB": {"L*": 81, "a*": 2, "b*": 10, "C*": 10}, "sunlight_absorbed_by_an_opaque_piece_percent": 38, "daylight_through_a_10_nm_film_percent": 34, "width_of_hyperbolic_range_eV": 0.0, "absorption_of_a_small_sphere_in_water_um2_per_um3": {"400 to 700 nm": 25, "700 to 1350 nm": 4.3}, "mean_interband_ε2_from_800_to_2500_nm": 44}, "structure": {"cell": {"a": 5.653, "c": 12.87}, "sites": [["Ca", "6c", 0, 0, 0.3755], ["Rh", "9d", 0.5, 0, 0.5], ["Bi", "3a", 0, 0, 0]], "relaxed_in": "r²SCAN", "starting_structure": "a calculated one from the Alexandria database"}, "ground_state": {"method": "r²SCAN", "program": "dft", "energy_above_hull_meV_per_atom": 61, "magnetic_order": "none"}, "notes_on_the_results": {"notes": ["The free electrons' plasma energy is 3.56 eV (3.1 across c and 4.3 along c). The plasmon is given for light polarised along c, where the crystal conducts best. That polarisation's ε₁ first rises through zero at 3.83 eV, but with an ε₂ of 7.3 that is too damped to count as a plasmon. The lowest zero that is sharp, or has little loss, is the plasmon at 9.24 eV.", "Up to 8 eV, the mean ε₂ of the transitions between bands has local peaks of 104 at 0.4 eV and 8.6 at 4.7 eV. For light polarised along c, the ε₂ of the transitions between bands is already over 1 at 0.3 eV, the lowest energy that is looked at, so no onset is given. A clear window, in which it stays under 1 just above the plasmon, is looked for only where the plasmon lies under 5 eV.", "At 633 nm, depending on the polarisation, it reflects 64% across c and 68% along c, a contrast of 4 points.", "Between 0.5 and 5 eV, a small sphere of it in water absorbs with its most prominent peak at 3.48 eV, where its cross-section for each volume is 49 μm² per μm³ and ε is −0.77 + 5.8i for the polarisation that absorbs most. By 5 eV that cross-section has risen further, to 73. The sphere's plasmon needs ε₁ near −3.5 and a small ε₂.", "From 6.87 eV to 8 eV, the highest that is looked at, ε₁ is negative for one polarisation and positive for another, and that is the widest of several such stretches. But to count as hyperbolic it has to be larger in size than ε₂ in both, and no such range is 0.05 eV wide. Within that stretch it comes nearest at 7.72 eV, where ε is 0.31 + 3.6i across c and −1.2 + 3.1i along c."]}, "run_times": {"this_property": ["r²SCAN single point with independent-particle optics (6 atoms, 8×8×8 k-mesh, 104 bands, k·p interpolation between the k-points): 67 s on 4 vCPUs (AMD EPYC)."]}}